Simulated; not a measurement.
{"formula": "Y6Ag2S", "space_group": "P2_1/c", "property": "relaxed structure and formation energy", "method": {"name": "r²SCAN", "program": "dft", "known_error": "On alloys and other crystals with few anions or none in our tests, it missed measured formation enthalpies by 0.05 eV per atom and volumes by 1.5% on average. Its competing phases and elements may have used any of our builds. Put on one zero, their energies agreed within 0.13 meV per atom in nine of ten, but about one magnetic run in fifty ended in another state."}, "notes": ["A learned potential took the relaxation's first steps, and DFT finished it. No distortion of lower symmetry was looked for, except any that an order of spins or orbitals brings, so the crystal may be unstable against one.", "The hull is built from a list of measured and predicted phases of these elements, in the same method. Most of those were relaxed by a learned potential and then loosely by DFT, which in a few left the potential's cell as it was.", "In our tests the cohesive energies of 22 transition metals missed by 0.4 eV per atom on average, and a compound carries its elements' errors in proportion.", "The states at the Fermi level are averaged over about 0.1 eV.", "A label such as Y1 counts that element's sites, in the structure's order.", "The formation energy is relative to hcp Y (ferromagnetic in r²SCAN, unlike the real metal; the moments lower that metal by about 40 meV per Y atom), fcc Ag and orthorhombic S₈.", "Our list of phases has no other structure of this formula, so none was compared."], "caution": "Some of these results are doubtful; see the notes after them.", "values": {"formation_energy_eV_per_atom": -0.632, "energy_above_hull_meV_per_atom": 29, "cohesive_energy_eV_per_atom": 4.34, "band_gap_eV": 0.0, "states_at_fermi_level_per_eV_per_atom": 0.8, "unenhanced_sommerfeld_coefficient_mJ_per_K2_per_mol_of_atoms": 1.89, "density_g_per_cm3": 5.22, "volume_Å3_per_atom": 27.61, "magnetic_order": "ferromagnetic", "kind_of_order_is_decided_in_this_method": false, "net_moment_μB_per_formula_unit": 1.66, "dimensions_of_bonding": 3, "is_polar": false, "nearest_neighbours_Å": {"Y–S": 2.72, "Y–Ag": 2.97}, "neighbours": {"Y1": "1 S at 2.74 Å, 2 Ag at 2.97 and 2.98 Å and 8 Y at 3.66 to 3.89 Å", "Y2": "1 S at 2.73 Å, 3 Ag (1 at 2.98, 1 at 3.05 and 1 at 3.70 Å) and 5 Y at 3.61 to 3.71 Å", "Y3": "1 S at 2.72 Å, 3 Ag (1 at 2.98, 1 at 3.02 and 1 at 3.45 Å) and 9 Y at 3.61 to 3.89 Å", "Ag": "8 Y (6 at 2.97 to 3.05 and 2 at 3.45 to 3.70 Å)", "S": "6 Y (2 at 2.72, 2 at 2.73 and 2 at 2.74 Å) [SY₆ octahedron, angles 86 to 94°]"}, "lowest_mixture_of_other_formulas": [{"formula": "Y2Ag", "space_group": "Pnma", "share_of_atoms": 0.583, "formation_energy_eV_per_atom": -0.221, "structure_is_by_analogy": true}, {"formula": "Y6AgS4", "space_group": "Cmcm", "share_of_atoms": 0.306, "formation_energy_eV_per_atom": -1.738, "structure_is_from": "Alexandria"}, {"formula": "Y", "share_of_atoms": 0.111}], "energy_above_that_mixture_meV_per_atom": 29}, "structure": {"cell": {"a": 6.603, "b": 7.384, "c": 11.94, "beta": 121.4}, "sites": [["Y", "4e", 0.112, 0.033, 0.2545], ["Y", "4e", 0.2305, 0.6748, 0.061], ["Y", "4e", 0.3946, 0.1957, 0.0624], ["Ag", "4e", 0.3226, 0.1073, 0.7602], ["S", "2a", 0, 0, 0]], "relaxed_in": "r²SCAN", "before_relaxation": {"source": "a calculated one from the Alexandria database", "space_group": "P2_1/c", "cell": {"a": 6.604, "b": 7.354, "c": 12.029, "beta": 121.78}, "sites": [["Y", "4e", 0.1117, 0.0269, 0.2529], ["Y", "4e", 0.2297, 0.6747, 0.06], ["Y", "4e", 0.3944, 0.1948, 0.0581], ["Ag", "4e", 0.3245, 0.1089, 0.7584], ["S", "2a", 0, 0, 0]]}}, "notes_on_the_results": {"notes": ["The relaxed crystal is itself among the listed phases, one from Alexandria.", "The magnetic order is undecided, since a rougher run with opposed spins, which are slight within the atomic spheres, ended near or below parallel spins and wasn't followed up. DFT often gives a metal weak moments that the real one lacks, so this one's may not be real."]}, "run_times": {"relaxation_and_ground_state": ["The learned potential PET-MAD, first guess at the structure, which DFT may not use (18 atoms): 12 s on 4 vCPUs (AMD EPYC).", "r²SCAN single point (18 atoms, 24 k-points, spin-polarised): 55 s on 4 vCPUs (AMD EPYC).", "r²SCAN single point, 12 runs (18 atoms): from 9 s (96 k-points, light settings) to 98 s (200 k-points, spin-polarised) on 16 vCPUs, summing to 10 min.", "r²SCAN relaxation, 2 runs (18 atoms, 90 k-points): 21 s (6 steps) and 86 s (spin-polarised, 5 steps) on 16 vCPUs (AMD EPYC).", "r²SCAN single point with band energies (18 atoms, 200 k-points, bands at 162 k-points, spin-polarised): 2.2 min on 16 vCPUs (Intel Xeon).", "Together these used 3.9 vCPU-hours."]}}